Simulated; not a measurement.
{"material": "amorphous SiO₂/largely crystalline HfO₂ with an oxide layer of 75% P and 25% Dy", "family": "dipole layers between amorphous silica and largely crystalline hafnia", "design": {"dopant": "Dy", "codopant": "P", "share": 75}, "added_cations_1e14_per_cm2": {"Dy": 1.81, "P": 5.44}, "method": "Learned potentials made this structure. NEP89 quenched the two films, and PET-MAD relaxed them, and then, with every mass set to 25 u, melted the middle of the stack at 5000 K, held it at 3200 K for 4.5 ps, cooled it to 1400 K in 9 ps and then to 100 K, and relaxed it. r²SCAN in our DFT code at 500 eV (PAW, Γ point, dipole correction) then relaxed it for up to 12 steps, towards 0.12 eV/Å. Atoms tagged 0 stayed where the potentials put them, and those tagged 2 moved as one body. The undoped stacks' and crystalline oxides' values were calculated beforehand in our DFT code, with the same PAW files. A threshold shift is the vacuum step of a blank, which is the same stack with a layer of HfO₂, less this stack's. The learned potential is poor for open 4f shells, so it melted Y in place of Dy, and only the DFT relaxation tells the two apart. There Dy is trivalent, with its 4f electrons held in the core, so their levels are left out of the gap. In trials with P alone, no chain of bonds joined the silica to the hafnia in 3 of 16 cells. The shift of such a cell is that of two separate faces with the oxide between them, and not of a bonded gate stack.", "check_against_measurements": "This method missed its check: for six elements, differences between mean shifts were 0.32 V off, where 0.25 was allowed and predicting no change gives 0.44. That supports a large change's direction, and not its size. The other quantities are unchecked. Measured with Dy alone, in other stacks: about −0.25 V from a 1 nm cap, of which an unknown share reached the interface (Van Elshocht et al., Journal of Vacuum Science and Technology B 27, 209, 2009). No measured shift was compared for P.", "limits": "There is no silicon channel, gate metal or fixed charge, and the layer was put at the interface by hand. The potentials have no explicit long-range electrostatics. PET-MAD's energies favour large dipoles more than r²SCAN's do, so it probably exaggerates differences between layers. The slab's free faces can set its gap. The melt's height is fixed by an assumed volume for each oxide, which the added thickness mostly repeats.", "note": "This is one small glass. Its step scatters from glass to glass by 0.6 to 1.2 V, depending on the layer, so only the mean of many is a prediction. A state's shares are as our DFT code divides it among the atoms, and another division would give other shares.", "caution": "Some of these results are doubtful; see the notes after them.", "zero_of_the_shifts": "The blank only adds HfO₂ to HfO₂, which should shift nothing, yet its vacuum step lies 0.26 ± 0.05 V from that of the stack with no layer, for an unknown cause. So the zero of these shifts is unsure by about that much, and those from the blank were mostly more negative than the measured ones.", "threshold_shift_of_all_cells_V": {"mean": -0.463, "standard_error": 0.103, "cells": 126, "mean_from_the_stack_with_no_layer": -0.189}, "r2SCAN": {"vacuum_step_hafnia_less_silica_eV": 0.117, "slab_gap_eV": 3.43, "highest_filled_state_shares": {"Si": 0.0, "O": 0.95, "Hf": 0.01, "P": 0.04, "Dy": 0.0}, "lowest_empty_state_shares": {"Si": 0.3, "O": 0.69, "Hf": 0.0, "P": 0.0, "Dy": 0.0}, "threshold_shift_V": -1.95, "largest_force_left_eV_per_angstrom": 0.114, "dopants": {"Dy": {"effective_coordination_number": 5.34, "oxygen_bond_angstrom": 2.257, "share_of_its_oxygens_on_Si": 0.42, "share_of_its_oxygens_on_Hf": 0.17}, "P": {"effective_coordination_number": 3.83, "oxygen_bond_angstrom": 1.535, "share_of_its_oxygens_on_Si": 0.29, "share_of_its_oxygens_on_Hf": 0.29}}, "Si_O_Si_bridges": 43, "oxygens_on_one_Si": 10, "O_O_bonds": 0}, "structure_from_the_learned_potentials": {"cell_angstrom": [10.5, 10.5, 30.0], "elements": "Si O O O O Si O Si O O O O O O O O Si O O O O Si Si O Si Si Si Si O O O O O O O O O Si O O O Si Si O O O Si O Si Si Si Si O O Si O O O O O O O Si Si O O Si Si O Si O O Hf O O O Hf O O Hf O Hf Hf Hf O O O Hf Hf Hf O O O O O O O O O O O Hf O Hf Hf O O O Hf Hf O Hf O Hf O O O O O Hf Hf O O O O O Hf O O O O Hf Hf O Hf O O O O O O O Hf Hf O O P O Dy O O P O O O O O O P Dy O O O O P O P O O P", "tags": "11111001100110100000000001110111011111111100100110011011011010110000000121211111112121121212121212212222112111111121222221222111221221112222122211111111111111111111111111", "positions_angstrom": [[2.836, 10.474, 11.099], [0.212, 4.448, 15.67], [10.181, 10.462, 11.816], [3.157, 6.527, 12.253], [4.205, 0.184, 10.303], [8.188, 0.898, 6.744], [1.486, 5.811, 5.095], [7.552, 2.764, 12.373], [1.484, 7.886, 13.862], [5.612, 6.841, 7.091], [10.018, 4.666, 8.354], [8.646, 2.121, 11.349], [2.158, 5.235, 14.299], [2.063, 1.444, 7.715], [8.791, 9.178, 10.127], [3.98, 1.221, 5.766], [5.26, 0.381, 6.337], [0.76, 6.857, 7.41], [5.217, 0.581, 7.937], [10.128, 4.132, 5.848], [8.543, 2.496, 7.07], [6.962, 6.324, 7.89], [1.515, 7.2, 6.004], [6.756, 0.891, 5.932], [4.861, 9.972, 9.046], [2.789, 7.946, 13.0], [10.062, 1.459, 11.095], [2.017, 2.453, 12.657], [9.312, 0.175, 5.769], [6.672, 1.401, 12.746], [9.078, 5.566, 10.723], [2.807, 3.805, 12.161], [3.102, 7.544, 6.218], [2.865, 9.068, 11.868], [5.812, 7.388, 18.502], [2.798, 1.112, 12.246], [6.241, 9.365, 9.646], [1.629, 3.941, 15.212], [1.725, 10.456, 9.915], [10.308, 1.452, 9.458], [6.722, 5.622, 9.365], [6.47, 1.017, 14.324], [1.259, 4.335, 5.808], [4.125, 8.691, 8.352], [1.16, 5.87, 9.789], [7.865, 5.227, 7.024], [2.407, 1.551, 6.084], [0.0, 7.738, 11.348], [0.069, 6.147, 10.976], [0.943, 5.465, 8.231], [9.067, 4.085, 7.103], [7.687, 9.166, 8.992], [8.361, 8.643, 12.638], [0.387, 9.993, 7.634], [9.539, 9.024, 11.497], [1.782, 2.626, 14.259], [1.448, 0.438, 5.388], [0.64, 2.404, 11.821], [6.941, 3.955, 11.37], [7.754, 7.709, 8.323], [0.708, 5.441, 12.283], [8.077, 10.421, 8.089], [7.463, 5.349, 10.783], [2.294, 5.24, 12.677], [0.643, 8.482, 5.451], [5.111, 9.277, 6.012], [0.287, 9.986, 6.011], [4.492, 8.036, 6.896], [2.027, 2.975, 5.351], [0.948, 0.635, 8.635], [1.867, 4.512, 7.311], [7.924, 3.482, 13.738], [8.426, 9.733, 23.367], [8.752, 4.542, 19.237], [4.546, 9.726, 24.853], [8.702, 2.804, 21.194], [10.158, 0.991, 20.806], [3.476, 2.704, 21.25], [8.785, 1.048, 19.379], [2.234, 6.023, 19.403], [9.908, 0.902, 16.608], [4.631, 7.938, 20.787], [0.592, 0.971, 24.464], [2.166, 9.859, 19.476], [7.311, 0.984, 23.084], [0.674, 6.374, 20.657], [8.703, 6.219, 21.238], [5.843, 0.979, 24.477], [7.46, 6.122, 19.597], [3.184, 6.217, 23.373], [3.475, 9.749, 21.235], [1.737, 9.719, 24.891], [5.957, 6.332, 20.939], [4.546, 6.22, 24.854], [3.495, 4.405, 19.297], [1.738, 6.216, 24.891], [0.396, 8.518, 18.883], [6.991, 6.232, 24.905], [1.741, 2.718, 24.89], [1.016, 4.327, 19.201], [4.596, 4.476, 22.889], [0.594, 7.969, 24.468], [4.592, 0.974, 22.892], [0.593, 4.469, 24.467], [2.19, 2.7, 19.673], [5.92, 9.478, 20.52], [4.549, 2.728, 24.846], [4.272, 6.041, 17.017], [7.452, 2.73, 19.5], [9.925, 8.059, 20.726], [6.294, 4.463, 19.283], [4.888, 0.927, 20.715], [5.991, 2.702, 21.023], [10.112, 4.481, 20.721], [9.839, 0.983, 22.88], [3.486, 0.985, 19.279], [9.843, 7.978, 22.884], [4.596, 7.968, 22.895], [9.796, 9.732, 24.838], [5.842, 4.479, 24.479], [8.429, 6.232, 23.372], [7.738, 10.197, 17.308], [7.314, 7.98, 23.087], [6.992, 2.73, 24.899], [6.988, 9.73, 24.896], [8.682, 9.754, 21.197], [4.882, 4.443, 20.775], [6.272, 1.057, 19.224], [2.065, 0.969, 23.076], [9.797, 6.227, 24.846], [0.745, 9.689, 20.998], [8.427, 2.733, 23.368], [3.182, 9.72, 23.374], [3.42, 6.133, 21.226], [7.557, 9.938, 19.32], [10.417, 8.149, 16.366], [9.84, 4.481, 22.883], [2.069, 7.968, 23.083], [7.314, 4.486, 23.088], [2.065, 4.468, 23.078], [0.758, 2.746, 21.132], [9.799, 2.729, 24.84], [5.845, 7.976, 24.482], [3.182, 2.72, 23.369], [4.858, 4.777, 14.959], [5.157, 3.652, 17.162], [5.641, 6.821, 17.113], [5.43, 8.14, 16.146], [6.916, 3.72, 15.652], [6.542, 7.62, 14.024], [2.038, 9.3, 17.381], [7.746, 7.285, 13.062], [5.746, 9.96, 14.392], [2.796, 3.998, 16.405], [4.1, 8.156, 14.046], [5.61, 2.069, 15.074], [7.903, 0.78, 15.08], [1.551, 6.759, 17.544], [4.281, 4.495, 16.317], [0.194, 6.53, 14.94], [7.798, 2.267, 17.164], [6.835, 6.03, 16.671], [8.717, 6.47, 13.829], [7.056, 6.595, 11.868], [8.445, 0.91, 16.607], [8.354, 7.963, 19.332], [5.428, 8.519, 14.642], [1.015, 1.068, 19.258], [3.15, 7.941, 19.426], [0.969, 8.21, 17.452]]}, "structure_after_r2SCAN": {"cell_angstrom": [10.5, 10.5, 30.0], "elements": "Si O O O O Si O Si O O O O O O O O Si O O O O Si Si O Si Si Si Si O O O O O O O O O Si O O O Si Si O O O Si O Si Si Si Si O O Si O O O O O O O Si Si O O Si Si O Si O O Hf O O O Hf O O Hf O Hf Hf Hf O O O Hf Hf Hf O O O O O O O O O O O Hf O Hf Hf O O O Hf Hf O Hf O Hf O O O O O Hf Hf O O O O O Hf O O O O Hf Hf O Hf O O O O O O O Hf Hf O O P O Dy O O P O O O O O O P Dy O O O O P O P O O P", "tags": "11111001100110100000000001110111011111111100100110011011011010110000000121211111112121121212121212212222112111111121222221222111221221112222122211111111111111111111111111", "positions_angstrom": [[2.819, 10.43, 11.09], [0.186, 4.444, 15.692], [10.2, 10.447, 11.781], [3.144, 6.45, 12.214], [4.188, 0.177, 10.295], [8.188, 0.898, 6.744], [1.486, 5.811, 5.095], [7.53, 2.75, 12.294], [1.505, 7.848, 13.824], [5.612, 6.841, 7.091], [10.018, 4.666, 8.354], [8.647, 2.099, 11.304], [2.119, 5.191, 14.292], [2.063, 1.444, 7.715], [8.821, 9.161, 10.103], [3.98, 1.221, 5.766], [5.26, 0.381, 6.337], [0.76, 6.857, 7.41], [5.217, 0.581, 7.937], [10.128, 4.132, 5.848], [8.543, 2.496, 7.07], [6.962, 6.324, 7.89], [1.515, 7.2, 6.004], [6.756, 0.891, 5.932], [4.861, 9.972, 9.046], [2.789, 7.883, 12.931], [10.067, 1.447, 11.08], [2.004, 2.402, 12.67], [9.312, 0.175, 5.769], [6.638, 1.4, 12.644], [9.095, 5.547, 10.682], [2.813, 3.74, 12.178], [3.102, 7.544, 6.218], [2.841, 8.984, 11.771], [5.839, 7.378, 18.324], [2.755, 1.038, 12.262], [6.246, 9.37, 9.643], [1.579, 3.902, 15.212], [1.723, 10.439, 9.891], [10.314, 1.461, 9.439], [6.72, 5.642, 9.361], [6.461, 1.013, 14.226], [1.259, 4.335, 5.808], [4.125, 8.691, 8.352], [1.181, 5.859, 9.777], [7.865, 5.227, 7.024], [2.407, 1.551, 6.084], [0.018, 7.71, 11.326], [0.085, 6.118, 10.969], [0.943, 5.465, 8.231], [9.067, 4.085, 7.103], [7.694, 9.164, 8.996], [8.387, 8.634, 12.604], [0.387, 9.993, 7.634], [9.567, 9.003, 11.477], [1.732, 2.587, 14.259], [1.448, 0.438, 5.388], [0.646, 2.386, 11.798], [6.937, 3.932, 11.276], [7.754, 7.709, 8.323], [0.706, 5.371, 12.248], [8.077, 10.421, 8.089], [7.482, 5.345, 10.766], [2.28, 5.177, 12.676], [0.643, 8.482, 5.451], [5.111, 9.277, 6.012], [0.287, 9.986, 6.011], [4.492, 8.036, 6.896], [2.027, 2.975, 5.351], [0.948, 0.635, 8.635], [1.867, 4.512, 7.311], [7.887, 3.493, 13.644], [8.44, 9.851, 23.232], [8.76, 4.662, 19.096], [4.56, 9.844, 24.718], [8.718, 2.923, 21.057], [10.17, 1.11, 20.672], [3.487, 2.821, 21.101], [8.801, 1.163, 19.238], [2.232, 6.152, 19.256], [9.934, 0.986, 16.424], [4.622, 8.048, 20.668], [0.606, 1.09, 24.329], [2.175, 9.978, 19.337], [7.325, 1.102, 22.949], [0.685, 6.5, 20.51], [8.722, 6.326, 21.11], [5.857, 1.097, 24.342], [7.467, 6.234, 19.495], [3.198, 6.335, 23.238], [3.48, 9.862, 21.087], [1.751, 9.837, 24.756], [5.96, 6.453, 20.814], [4.56, 6.339, 24.72], [3.498, 4.542, 19.162], [1.752, 6.335, 24.757], [0.404, 8.623, 18.756], [7.005, 6.351, 24.77], [1.755, 2.836, 24.756], [1.02, 4.456, 19.061], [4.61, 4.595, 22.755], [0.608, 8.088, 24.333], [4.606, 1.092, 22.757], [0.607, 4.588, 24.332], [2.193, 2.822, 19.533], [5.918, 9.569, 20.357], [4.563, 2.847, 24.712], [4.246, 6.034, 16.878], [7.454, 2.838, 19.392], [9.936, 8.172, 20.603], [6.3, 4.572, 19.158], [4.889, 1.039, 20.575], [5.997, 2.812, 20.888], [10.12, 4.6, 20.584], [9.853, 1.102, 22.745], [3.499, 1.101, 19.138], [9.857, 8.096, 22.75], [4.61, 8.087, 22.76], [9.81, 9.851, 24.703], [5.856, 4.597, 24.344], [8.443, 6.351, 23.238], [7.779, 10.264, 17.183], [7.328, 8.099, 22.952], [7.006, 2.849, 24.764], [7.002, 9.849, 24.762], [8.694, 9.878, 21.054], [4.886, 4.561, 20.645], [6.292, 1.16, 19.098], [2.079, 1.088, 22.941], [9.811, 6.346, 24.711], [0.76, 9.799, 20.861], [8.441, 2.852, 23.234], [3.196, 9.838, 23.239], [3.414, 6.254, 21.074], [7.575, 10.046, 19.205], [10.357, 8.325, 16.256], [9.854, 4.599, 22.749], [2.083, 8.086, 22.948], [7.328, 4.604, 22.954], [2.079, 4.587, 22.943], [0.772, 2.87, 20.987], [9.813, 2.847, 24.705], [5.859, 8.095, 24.347], [3.196, 2.839, 23.234], [4.767, 4.688, 14.852], [5.14, 3.637, 17.082], [5.623, 6.804, 16.953], [5.373, 8.153, 16.036], [6.882, 3.719, 15.561], [6.584, 7.636, 13.981], [2.023, 9.433, 17.233], [7.805, 7.272, 13.062], [5.739, 9.963, 14.276], [2.765, 3.962, 16.385], [4.145, 8.128, 13.891], [5.596, 2.058, 14.978], [7.91, 0.795, 14.941], [1.5, 6.888, 17.329], [4.247, 4.458, 16.238], [0.256, 6.561, 15.043], [7.812, 2.314, 17.002], [6.777, 6.02, 16.415], [8.789, 6.484, 13.835], [7.109, 6.566, 11.875], [8.474, 0.963, 16.462], [8.358, 8.068, 19.208], [5.433, 8.525, 14.539], [1.026, 1.179, 19.13], [3.168, 8.05, 19.259], [0.94, 8.364, 17.311]]}, "notes_on_the_results": {"known_limit": "Where our DFT code holds a lanthanide's 4f shell in the core, it uses pslibrary's PAW files with an added f projector. That projector was set by agreement with VASP, so a repeat in VASP isn't wholly independent. "}, "run_times": ["melt and quench of 2 cells with the learned potential PET-MAD, 64 runs (170 atoms): 3,767 to 6,128 s each on 4 vCPUs (AMD EPYC).", "r²SCAN relaxation in our DFT code, 128 runs (170 atoms): 126 to 942 s each on 16 vCPUs (AMD EPYC, Intel Xeon).", "HSE06 single point in our DFT code, 4 runs (170 atoms): 458 to 932 s each on 16 vCPUs (AMD EPYC, Intel Xeon)."]}